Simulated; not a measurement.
{"formula": "La2O2(SO4)", "space_group": "C2/c", "property": "sound speeds, the Debye temperature, and rough estimates of the thermal conductivity", "method": {"name": "Christoffel's equation for sound, starting from the crystal as relaxed in rev-vdW-DF2", "program": "VASP 6.6.1", "run_in": "rev-vdW-DF2", "by_quantity": ["Debye temperature, longitudinal speed of sound, transverse speed of sound: rev-vdW-DF2, from the elastic constants"], "in_general": "The elastic constants, from strained cells in the ground state's own method, give the speeds and the Debye temperature. Cahill's model gives the conductivity of a glass, and Slack's formula a rough one for the crystal, with no scattering calculated and the anharmonicity guessed from Poisson's ratio. In our test on 51 measured crystals, with r²SCAN's elastic constants, Slack's was typically off by a factor of 2.6, either way. The ground state's own program gives the stresses. Our own scripts fit the elastic constants to them, and apply the published formulas."}, "structure": {"cell": {"a": 14.377, "b": 4.283, "c": 8.378, "beta": 107.07}, "sites": [["La", "8f", 0.1673, 0.0062, 0.0837], ["S", "4e", 0, 0.4436, 0.25], ["O", "8f", 0.001, 0.2381, 0.3956], ["O", "8f", 0.0898, 0.3626, 0.7935], ["O", "8f", 0.2471, 0.4866, 0.6235]], "relaxed_in": "rev-vdW-DF2", "starting_structure": "a calculated one from the Materials Project"}, "values": {"longitudinal_sound_speed_of_a_polycrystal_in_km/s": 5.5, "shear_sound_speed_of_a_polycrystal_in_km/s": 2.77, "Debye_mean_of_the_sound_speeds_in_km/s": 3.09, "highest_sound_speed_in_any_direction_in_km/s": 5.77, "lowest_sound_speed_in_any_direction_in_km/s": 2.38, "acoustic_impedance_of_a_polycrystal_in_MRayl": 30.1, "Debye_temperature_from_the_elastic_constants_in_K": 384, "least_lattice_thermal_conductivity_at_300_K_by_Cahill's_model_in_W/(m_K)": 0.95, "lattice_thermal_conductivity_at_300_K_by_Slack's_formula_in_W/(m_K)": 2.3}, "notes_on_the_results": {"notes": ["Sound, from the elastic constants by VASP's rev-vdW-DF2: in a polycrystal 5.50 km/s lengthwise and 2.77 in shear, from a bulk modulus of 109 GPa, a shear modulus of 41.8 GPa and a density of 5.47 g/cm³. Its acoustic impedance is 30.1 MRayl.", "The three waves' speeds in km/s are 5.38, 2.77 and 2.48 along a; 5.47, 3.41 and 2.43 along b; 5.44, 3.41 and 2.97 along c. Over all directions they range from 2.38 to 5.77.", "Debye temperature: 384 K, from a mean speed of 3.09 km/s, which is over the single crystal's directions and weights the slowest waves most.", "Cahill's model gives 0.95 W/(m K) at 300 K for the conductivity that its lattice would have as a glass, which is roughly the least that it could have.", "Slack's formula gives 2.3 W/(m K) at 300 K, for 18 atoms in the primitive cell and a Grüneisen parameter of 1.98, which is only guessed from Poisson's ratio, 0.33. No scattering of phonons was calculated."]}, "run_times": {"this_calculation": ["The learned potential PET-OMat, finite-difference Hessian to precondition DFT's relaxation, 9 runs (18 atoms): 10 to 13 s each on 4 vCPUs (AMD EPYC), summing to 1.7 min.", "VASP, rev-vdW-DF2 relaxation in a fixed cell for the elastic constants, 9 runs (18 atoms, 80 k-points): from 4.3 min (2 steps) to 14 min (8 steps) on 32 vCPUs, summing to 65 min.", "Together these used 35 vCPU-hours."]}}